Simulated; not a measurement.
{"guest": "Zn", "face": "Ir(100)", "about": "Zn in place of Ir, from the face inwards. That bears on whether it gathers at the face of a growing film of Ir, or is buried in it. The real clean face rebuilds into a denser layer, for which this cell has no room.", "method": "Plane-wave PAW DFT in VASP 6.6.1, with its usual datasets at 450 eV. rev-vdW-DF2 made the structures, from the proposals of the learned potential PET-MAD. RPBE, BEEF-vdW and r²SCAN+rVV10 are single points on those, with all lengths scaled to each one's own lattice. The face is an ideal one, in a small cell with no other defect, and energies are electronic unless they say otherwise. The slab is Ir48, 9.6 Å thick with its lowest 16 atoms held, in a cell of 0.60 nm² by 23.2 Å. Its k-mesh is 3×3 for structures and 5×5 for energies, which are extrapolated from a Gaussian smearing of 0.2 eV, and have a dipole correction. The slab's runs have no spin, and each state was tested for a magnet from one start in rev-vdW-DF2. Against rev-vdW-DF2's, lengths are +0.7% in RPBE, +0.6% in BEEF-vdW, -0.4% in r²SCAN+rVV10. The guest is counted from solid Zn, and the atom that it replaces from solid Ir.", "search": "One Ir atom was replaced in each of 3 of its planes. At each site, PET-MAD relaxed 32 starts up to 1.5 Å off the site, and DFT the lowest one or two that stayed within 2.4 Å of it and left the other atoms on theirs. Any structure in which whole planes of the film had slid was set aside, even if lower, since these values are for the unfaulted film. The guest may be lower between the atoms, on top of the face, or where a neighbour has filled the site, none of which is sought here, and nor is any barrier.", "known_errors": ["Our check against measurements, mostly quoted ones, had only lone atoms in pure metals, with no halogen and only two on a lattice site. It added the interstitials' zero-point energies. For the deepest H's energy against the enthalpy of solution in the bulk, in 14 cases (H), rev-vdW-DF2 was off by a mean 0.11 eV (24% of their mean size), and by 21% in the changes between them, which met our mark. The first figure is 42% in RPBE, 52% in BEEF-vdW and 23% in r²SCAN+rVV10. For the face's state against the deepest, beside the enthalpy of segregation, in 15 cases (C, S, Si and H), rev-vdW-DF2 was off by a mean 0.29 eV (23% of their mean size), and by 56% in the changes between them, which missed our mark. The first figure is 25% in RPBE, 25% in BEEF-vdW and 30% in r²SCAN+rVV10. Those on a lattice site were off by 0.70 eV (50%) and 0.75 eV (79%), against measurements that we had marked beforehand as weak.", "In random samples, the differences between a case's states and tops moved by a mean 0.01 eV (1% of their mean size) and at most 0.10 eV, in 174 cases, with two more k-points each way in rev-vdW-DF2. Lone atoms' formation energies then moved by a mean 0.01 eV (1% of their mean size) and at most 0.14 eV, in 171 cases. The Bader charges' grid wasn't tested.", "Our DFT code, a second code with its own datasets, differed on the energies between states and tops by a mean 0.02 eV (1% of their mean size) and at most 0.14 eV, in 122 cases, and in r²SCAN+rVV10 by a mean 0.02 eV (1% of their mean size) and at most 0.15 eV, in 122 cases. It didn't repeat the formation energies.", "On lattice sites, a larger slab moved those differences in rev-vdW-DF2 by a mean 0.11 eV (13% of their mean size) and at most 0.53 eV, in 18 cases, and the formation energies by a mean 0.09 eV (5% of their mean size) and at most 0.59 eV, in 20 cases.", "Between the atoms, a larger slab moved those differences in rev-vdW-DF2 by a mean 0.08 eV (4% of their mean size) and at most 0.37 eV, in 9 cases, and the formation energies by a mean 0.05 eV (4% of their mean size) and at most 0.20 eV, in 9 cases.", "With three times the starts, on the same potential, 1 of 119 states and 1 of 15 tops were new or over 0.05 eV lower."], "sites": [{"site_under_the_outermost_atoms_Å": 0.0, "the_guest_lies": "in the site", "formation_energy_eV": {"rev-vdW-DF2": -0.92, "RPBE": -0.85, "BEEF-vdW": -0.92, "r²SCAN+rVV10": -0.97, "range": "0.12 eV, 13% of their mean size", "signs": "agree"}, "energy_over_that_at_3.8_Å_eV": {"rev-vdW-DF2": -0.98, "RPBE": -0.87, "BEEF-vdW": -0.93, "r²SCAN+rVV10": -0.85, "range": "0.13 eV, 14% of their mean size", "signs": "agree"}, "in_rev-vdW-DF2": {"move_off_the_site_Å": 0.21, "height_over_the_clean_face's_outermost_atoms_Å": 0.21, "nearest_neighbours_Å": {"Ir": [2.77, 2.77, 2.77, 2.77, 2.79, 2.79, 2.79, 2.79]}, "bader_charge_e": 0.45, "largest_move_of_a_film_atom_Å": 0.04, "it_and_its_neighbours_Å": "Zn 0.00 0.00 0.21; Ir -1.95 -1.96 0.00; Ir -1.95 1.95 0.00; Ir 1.95 -1.95 0.00; Ir 1.96 1.95 0.00; Ir -1.92 0.00 -1.81; Ir 1.92 0.00 -1.81; Ir 0.00 1.92 -1.81; Ir 0.00 -1.92 -1.81"}}, {"site_under_the_outermost_atoms_Å": 1.8, "the_guest_lies": "in the site", "formation_energy_eV": {"rev-vdW-DF2": 0.07, "RPBE": 0.04, "BEEF-vdW": -0.01, "r²SCAN+rVV10": -0.12, "range": "0.19 eV, of values near zero", "signs": "differ"}, "energy_over_that_at_3.8_Å_eV": {"rev-vdW-DF2": 0.01, "RPBE": 0.02, "BEEF-vdW": -0.02, "r²SCAN+rVV10": -0.01, "range": "0.04 eV, of values near zero", "signs": "too near zero to tell"}, "in_rev-vdW-DF2": {"move_off_the_site_Å": 0.08, "height_over_the_clean_face's_outermost_atoms_Å": -1.91, "nearest_neighbours_Å": {"Ir": [2.67, 2.67, 2.67, 2.67, 2.69, 2.69, 2.69, 2.69, 2.75, 2.75, 2.75, 2.75]}, "bader_charge_e": 0.63, "largest_move_of_a_film_atom_Å": 0.05, "it_and_its_neighbours_Å": "Zn 0.00 0.00 -1.91; Ir 0.00 1.89 -0.02; Ir -1.89 0.00 -0.02; Ir 1.89 0.00 -0.02; Ir 0.00 -1.89 -0.02; Ir 0.00 -1.94 -3.77; Ir 1.94 0.00 -3.77; Ir -1.94 0.00 -3.77; Ir 0.00 1.95 -3.77; Ir 1.94 1.94 -1.83; Ir 1.94 -1.94 -1.83; Ir -1.94 1.94 -1.83; Ir -1.94 -1.94 -1.83"}}, {"site_under_the_outermost_atoms_Å": 3.8, "the_guest_lies": "in the site", "formation_energy_eV": {"rev-vdW-DF2": 0.06, "RPBE": 0.02, "BEEF-vdW": 0.01, "r²SCAN+rVV10": -0.11, "range": "0.17 eV, of values near zero", "signs": "differ"}, "in_rev-vdW-DF2": {"move_off_the_site_Å": 0.01, "height_over_the_clean_face's_outermost_atoms_Å": -3.78, "nearest_neighbours_Å": {"Ir": [2.73, 2.73, 2.73, 2.73, 2.74, 2.74, 2.75, 2.75, 2.75, 2.75, 2.75, 2.75]}, "bader_charge_e": 0.58, "largest_move_of_a_film_atom_Å": 0.02, "it_and_its_neighbours_Å": "Zn 0.00 0.00 -3.78; Ir 0.00 -1.94 -5.70; Ir 1.94 0.00 -5.70; Ir -1.94 0.00 -5.70; Ir 0.00 1.94 -5.70; Ir -1.92 0.00 -1.82; Ir 0.00 -1.92 -1.82; Ir 0.00 1.92 -1.82; Ir 1.92 0.00 -1.82; Ir -1.95 1.95 -3.77; Ir -1.95 -1.95 -3.77; Ir 1.95 1.95 -3.77; Ir 1.95 -1.95 -3.77"}}], "run_times": ["rev-vdW-DF2 single points on a crystal at several volumes in VASP, 2 runs (1 to 2 atoms): 359 to 471 s each on 16 vCPUs (AMD EPYC).", "RPBE single points on a crystal at several volumes in VASP, 2 runs (1 to 2 atoms): 35 to 47 s each on 16 vCPUs (AMD EPYC).", "BEEF-vdW single points on a crystal at several volumes in VASP, 2 runs (1 to 2 atoms): 226 to 263 s each on 16 vCPUs (Intel Xeon).", "r²SCAN+rVV10 single points on a crystal at several volumes in VASP, 2 runs (1 to 2 atoms): 80 to 166 s each on 16 vCPUs (AMD EPYC).", "a search with the learned potential PET-MAD, 4 runs (48 atoms): 39 to 52 s each on 16 vCPUs (AMD EPYC).", "rev-vdW-DF2 relaxation of a slab in VASP, with the learned potential PET-MAD choosing the steps, 5 runs (48 atoms): 438 to 837 s each on 16 vCPUs (AMD EPYC, Intel Xeon).", "rev-vdW-DF2 single point on a slab in VASP, with Bader's charges by critic2, 4 runs (48 atoms): 281 to 480 s each on 16 vCPUs (AMD EPYC, Intel Xeon).", "RPBE, BEEF-vdW and r²SCAN+rVV10 single points on a slab in VASP, 4 runs (48 atoms): 2,115 to 3,439 s each on 16 vCPUs (AMD EPYC, Intel Xeon).", "rev-vdW-DF2 test for spin in VASP, 4 runs (48 atoms): 758 to 1,108 s each on 16 vCPUs (AMD EPYC)."]}